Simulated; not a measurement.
{"formula": "Cu4AuSb", "space_group": "F-43m", "property": "Bader charges", "method": {"name": "r²SCAN, with Bader's analysis of the density", "program": "our DFT code", "known_error": "In our tests on over 100 crystals, our DFT code's and VASP's mean charges of an element differed by 0.01 e in the median, and by about 0.3 e at most, in perchlorates, where our DFT code's match a calculation with all the electrons."}, "notes": ["A Bader charge is not an oxidation state: in a salt it's usually smaller, and in an alloy it also counts how the atoms share the space.", "Our own script averages the atoms' charges, and gives any maximum of the density on a bond between two like atoms of a non-metal or metalloid to those atoms.", "Electrons between the atoms, as in an electride, count as an atom's unless the density has a maximum there.", "The values leave out spin–orbit coupling."], "values": {"mean_charges_e": {"Cu": 0.02, "Au": -0.41, "Sb": 0.31}, "mean_basin_volumes_Å3": {"Cu": 11.8, "Au": 19.4, "Sb": 19.6}}, "structure": {"cell": {"a": 7.01}, "sites": [["Cu", "16e", 0.6253, 0.6253, 0.6253], ["Au", "4a", 0, 0, 0], ["Sb", "4c", 0.25, 0.25, 0.25]], "relaxed_in": "r²SCAN", "starting_structure": "a calculated one from the Alexandria database"}, "ground_state": {"method": "r²SCAN", "program": "our DFT code", "energy_above_hull_meV_per_atom": 108, "magnetic_order": "none"}, "run_times": {"this_property": ["Our DFT code, r²SCAN single point with Bader charges (6 atoms, 1,024 k-points): 25 s on 4 vCPUs (Intel Xeon)."]}}